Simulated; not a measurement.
{"formula": "C14H13N4O6V", "space_group": "P-1", "property": "Bader charges", "method": {"name": "r²SCAN+rVV10, with Bader's analysis of the density", "program": "our DFT code", "known_error": "In our tests on over 100 crystals, our DFT code's and VASP's mean charges of an element differed by 0.01 e in the median, and by about 0.3 e at most, in perchlorates, where our DFT code's match a calculation with all the electrons."}, "notes": ["Sites are numbered by element in the order of the structure's list, and are given only where an element's atoms differ by 0.05 e or more.", "A Bader charge is not an oxidation state: in a salt it's usually smaller, and in an alloy it also counts how the atoms share the space.", "Our own script averages the atoms' charges, and gives any maximum of the density on a bond between two like atoms of a non-metal or metalloid to those atoms."], "caution": "The crystal's structure or ground state is in some doubt; see the notes after the results.", "values": {"mean_charges_e": {"V": 2.23, "C": 0.33, "O": -0.87, "N": -0.69, "H": 0.09}, "charges_of_unlike_sites_e": {"C1": 0.48, "C2": 0.61, "C3": 1.37, "C4": 0.02, "C5": -0.03, "C6": 0.5, "C7": 0.36, "C8": 0.4, "C9": 0.62, "C10": -0.03, "C11": -0.05, "C12": -0.01, "C13": 0.32, "C14": 0.02, "O1": -0.49, "O2": -0.76, "O3": -1.08, "O4": -1.18, "O5": -0.53, "O6": -1.18, "N1": -0.92, "N2": -0.8, "N3": 0.28, "N4": -1.3, "H1": 0.08, "H2": 0.03, "H3": 0.06, "H4": 0.13, "H5": 0.12, "H6": 0.18, "H7": 0.06, "H8": 0.1, "H9": 0.06, "H10": 0.08, "H11": 0.08, "H12": 0.07, "H13": 0.12}, "mean_basin_volumes_Å3": {"V": 7.4, "C": 9.4, "O": 15.7, "N": 10.7, "H": 6.2}}, "structure": {"cell": {"a": 9.127, "b": 9.641, "c": 9.696, "alpha": 92.02, "beta": 71.76, "gamma": 65.88}, "sites": [["V", "2i", 0.0901, 0.1971, 0.4419], ["C", "2i", 0.0323, 0.1899, 0.76], ["C", "2i", 0.1483, 0.3836, 0.1999], ["C", "2i", 0.2097, 0.528, 0.5024], ["C", "2i", 0.3235, 0.2738, 0.133], ["C", "2i", 0.3289, 0.933, 0.999], ["C", "2i", 0.3459, 0.763, 0.6268], ["C", "2i", 0.3404, 0.6709, 0.7338], ["C", "2i", 0.3911, 0.4299, 0.4269], ["C", "2i", 0.4036, 0.1596, 0.2079], ["C", "2i", 0.4058, 0.8186, 0.0728], ["C", "2i", 0.4226, 0.2836, -0.0071], ["C", "2i", 0.4223, 0.9428, 0.8597], ["C", "2i", 0.4385, 0.2357, 0.6004], ["C", "2i", 0.495, 0.4506, 0.2993], ["O", "2i", 0.0709, 0.8317, 0.8897], ["O", "2i", 0.0634, 0.0775, 0.3484], ["O", "2i", 0.1074, 0.1331, 0.6067], ["O", "2i", 0.1396, 0.6476, 0.4448], ["O", "2i", 0.1893, 0.5966, 0.9257], ["O", "2i", 0.3171, 0.1533, 0.3438], ["N", "2i", 0.0431, 0.3783, 0.3245], ["N", "2i", 0.1194, 0.501, 0.6234], ["N", "2i", 0.1915, 0.7016, 0.8566], ["N", "2i", 0.4922, 0.2998, 0.4709], ["H", "2i", 0.0378, 0.0939, 0.8181], ["H", "2i", 0.099, 0.2485, 0.7947], ["H", "2i", 0.1021, 0.7262, 0.212], ["H", "2i", 0.0974, 0.4792, 0.1452], ["H", "2i", 0.1949, 0.0147, 0.051], ["H", "2i", 0.2444, 0.8644, 0.6142], ["H", "2i", 0.3298, 0.8136, 0.182], ["H", "2i", 0.3599, 0.3735, 0.9387], ["H", "2i", 0.3629, 0.0299, 0.8013], ["H", "2i", 0.3554, 0.1853, 0.5867], ["H", "2i", 0.3679, 0.3267, 0.6984], ["H", "2i", 0.4464, 0.8537, 0.3896], ["H", "2i", 0.4539, 0.5394, 0.2366]], "relaxed_in": "r²SCAN+rVV10", "starting_structure": "a measured one from the Crystallography Open Database"}, "ground_state": {"method": "r²SCAN+rVV10", "program": "our DFT code", "energy_above_hull_meV_per_atom": 334, "magnetic_order": "none"}, "notes_on_the_results": {"notes": ["The basins leave out 2% of the cell, where the density is under 0.001 electrons per bohr³.", "The remaining notes are on the crystal's structure and ground state.", "Its volume ends 8% smaller than in the measured structure from which it began. The calculation leaves out thermal and zero-point expansion.", "In our tests on crystals of molecules, so narrow a gap in r²SCAN+rVV10 was typically 25 to 40% narrower than HSE06's."]}, "run_times": {"this_property": ["Our DFT code, r²SCAN+rVV10 single point with Bader charges (76 atoms, 60 k-points): 64 s on 16 vCPUs (Intel Xeon)."]}}